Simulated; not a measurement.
{"formula": "GdGa", "space_group": "Cmcm", "property": "electric field gradients and quadrupole couplings", "method": {"name": "r²SCAN", "program": "dft", "known_error": "In our tests on 74 crystals, none a known magnet or with a U, 83 quadrupole couplings lay typically 10% from the measured ones, but small ones can be far off, and in four salts with nearly degenerate d orbitals Fe's Mössbauer splittings were mostly 1.6 to 3 times too large."}, "notes": ["The gradients are for atoms at rest. Vzz is the tensor's principal value of largest size. A coupling is the size of eQVzz/h, for the isotope's tabulated quadrupole moment Q (Stone, IAEA, INDC(NDS)-0833, 2021).", "Spin–orbit coupling is left out, which can move the gradients at and beside Gd. In our tests it moved some heavy elements' by next to nothing, and Bi's in Bi₂Se₃ by over half.", "The gradient at Gd is less sure than the known error says: in our tests on three metals, Gd's was 0.4 to 1.6 times the measured one.", "The gradients are those of the magnetic state, whose order, uneven filling of the orbitals or slight distortion can give a site a gradient or an asymmetry that the structure's symmetry forbids. Where it makes a site's atoms differ, the largest is given. An NQR line leaves out the hyperfine field of that order, which would split it.", "The remaining notes are on the crystal's structure and ground state.", "r²SCAN can choose the wrong magnetic order in a metal."], "caution": "Some of these results are doubtful; see the notes after them.", "structure": {"cell": {"a": 4.252, "b": 11.096, "c": 4.137}, "sites": [["Gd", "4c", 0, 0.1442, 0.25], ["Ga", "4c", 0, 0.4304, 0.25]], "relaxed_in": "r²SCAN", "starting_structure": "a calculated one from the Materials Project"}, "values": {"sites": {"Gd": {"Vzz_1e21_V_per_m2": 2.49, "asymmetry": 0.6, "isotope": "155Gd", "quadrupole_coupling_size_MHz": 76.4, "highest_NQR_line_MHz": 40.5}, "Ga": {"Vzz_1e21_V_per_m2": 1.04, "asymmetry": 0.39, "Vzz_axis": "along c", "isotope": "69Ga", "quadrupole_coupling_size_MHz": 4.32, "highest_NQR_line_MHz": 2.21}}}, "ground_state": {"method": "r²SCAN", "program": "dft", "energy_above_hull_meV_per_atom": 0, "magnetic_order": "ferromagnetic"}, "notes_on_the_results": {"notes": ["By Löwdin's projections, Ga's p orbital along the axis of Vzz holds 0.75 electrons, and the two across it 0.86 each on average. These counts move charge from anions to cations, so they compare only between sites with like neighbours, and to about 0.03 electron. In our tests an imbalance of under 0.2 electron followed the gradient poorly.", "At Gd, a coarser mesh of k-points may change the gradient by up to a quarter, or by 0.04 × 10²¹ V/m² where it is small.", "The remaining notes are on the crystal's structure and ground state.", "Learned potentials relaxed some other structures of this formula and put them higher, and DFT didn't calculate them, so one may still be lower."]}, "run_times": {"this_property": ["r²SCAN single point with electric field gradients, 2 runs (4 atoms, spin-polarised): 70 s (4,000 k-points) and 2.1 min (10,752 k-points) on 16 vCPUs (AMD EPYC).", "r²SCAN single point (4 atoms, 2,048 k-points, spin-polarised): 45 s on 16 vCPUs (AMD EPYC).", "Together these used 65 vCPU-minutes."]}}